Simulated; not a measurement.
{"subject": "InSb with Bi on 1.56% of the Sb sites (2.3×10²⁰ cm⁻³)", "series": ["Dopants on 1.56% of the Sb sites of InSb (2.3×10²⁰ cm⁻³)", "Bi on Sb in InSb"], "host": {"name": "InSb", "space_group": "F-43m", "conventional_vectors_ang": {"a": [6.521, 0.0, 0.0], "b": [0.0, 6.521, 0.0], "c": [0.0, 0.0, 6.521]}, "about": "Its lattice was relaxed beforehand in our DFT code, with r²SCAN+rVV10.", "conduction_edge_at": "Γ", "valence_edge_at": "Γ"}, "cell": {"about": "One neutral dopant in a periodic cell with the undoped lattice, so the dopants form an ordered array, all of them substitutional, with no pairs, clusters or compensating defects. It doesn't show whether so much can be dissolved, or how much of it would be active in a real sample. In particular, one neutral dopant can't form a negative DX centre by taking another's electron.", "formula": "In64Sb63Bi", "nearest_dopants_apart_ang": 18.4, "vectors_ang": [[0.0, 13.041, 13.041], [13.041, 0.0, 13.041], [13.041, 13.041, 0.0]]}, "structure": {"method": "r²SCAN in VASP 6.6.1 (our patched build), on a k-mesh of 3×3×3, through Γ, with our own optimiser. PBEsol first relaxed 6 starts with no symmetry in a cell of 64 atoms: the dopant on its site, with its neighbours moved out or in, with a bond broken in either of two ways, and shaken. r²SCAN then relaxed the lowest few there, each with the symmetry that it nearly had, and the best once more with no symmetry and a bond stretched. The lowest, and up to three others that might be lower at this concentration, were then relaxed in this cell. A form with less symmetry is taken only if it's lower by about 0.03 eV. In r²SCAN, a dopant whose valence differs from the replaced atom's began with a moment, and unless one is given lost it, or was lower without it. A hybrid's own relaxation, which wasn't run, might trap a carrier that this leaves free.", "site": "Sb site, beside 4 In", "point_group": "-43m", "keeps_the_site's_symmetry": true, "dopant's_move_ang": 0.0, "bonds_ang": ["In 2.880", "In 2.880", "In 2.880", "In 2.880"], "the_replaced_atom's_bonds_ang": ["In 2.824", "In 2.824", "In 2.824", "In 2.824"], "atoms_near_the_dopant_ang": ["Bi 0.000 0.000 0.000", "In 1.663 1.663 -1.663", "In -1.663 -1.663 -1.663", "In 1.663 -1.663 1.663", "In -1.663 1.663 1.663"]}, "lattice_strain": {"method": "r²SCAN in VASP 6.6.1 (our patched build): the doped cell's stress, less the undoped cell's and corrected for the plane waves' cutoff and the forces left on its atoms, over the host's stiffness. This is the strain that would free the cell, to first order, averaged over the dopant's orientations. It includes the free carriers' own effect. The bands below are at the undoped lattice, and the gap's further change is the undoped host's under this strain, in r²SCAN.", "known_error": "Against measured lattices, for 17 dopants in Si, Ge, diamond, GaAs, GaSb and two oxides, the median error in the strain over the dopants' density was 0.25 Å³, or 9%, with every sign right, which passed our check. In those oxides, Nb's in SrTiO₃ was 1% too large, and Sn's in In₂O₃ 37% too small. It has no layered host.", "mean_linear_strain_percent": 0.048, "linear_strain_over_the_dopants'_density_ang3": 2.14, "gap's_further_change_eV": -0.009}, "bands": {"method": "Each method is a self-consistent run in VASP 6.6.1 (our patched build) on the structure above, with a Gaussian smearing of 0.08 eV and no spin–orbit coupling. Our own script unfolds its orbitals by projecting them on the host's Bloch states. A doped cell's band edge is where most of the weight of the host's edge state has gone, so the dopant's own states may lie in the gap beyond it. Where the dopant splits degenerate states, an edge or valley is the mean of those that fold onto one k-point of the cell. Changes are from the same cell with no dopant, and an edge's own shift is against the mean potential at the cores of the host's atoms beyond the dopant's neighbours. A share on an atom is that of the weight within all the atoms' spheres. Carriers count as free where over half of their orbital (or 35%, if that gives a whole number of them) lies on the host's few states nearest the edge, or nearly all on its nearest dozen, and the edge itself holds some. Two filled orbitals that share one such state evenly count as one. The plane waves reach 330 eV, with the PAW files Bi_d_GW, In_d_GW and Sb_GW. The array folds host states near the conduction edge onto each other, and the dopant's self-consistent potential mixes them. The scattering potential is the root-mean-square matrix element between those that first become nearly level, about 0.75 eV from the edge and 0.83 Å⁻¹ apart, times the cell's volume. Where a second band is nearly level at the same wavevector, the mean includes the element with it too, which may be zero by symmetry. In the Born approximation the rate of scattering between them goes as its square. It isn't a mobility, and says nothing of scattering between other states. It's left out where the dopant mixes them strongly with further levels.", "known_error": "For 11 isovalent dopants in tetrahedral hosts and In₂O₃, HSE06's change of gap, with the lattice free, always had the measured sign, and a median error of 0.02 eV, or 18% (15 to 34% in the meta-GGAs). It missed our check on the differences between one host's dopants. In our tests on F in ZnO and Al in Si, a cutoff of 620 eV with finer grids moved the meta-GGAs' change of gap, Fermi level and mass by at most 1%. For Al in 54 atoms of Si, a finer k-mesh moved HSE06's by 3%, 1% and under 1%. The array's shape matters. For 147 dopants in two shapes of cell, scaled to one concentration, r²SCAN's change of gap differed by a median of 0.012 eV (28% of it), and for one in ten by over 0.04 eV, or more than its own size. ", "r²SCAN, a meta-GGA": {"k_mesh": "3×3×3, through Γ", "spin": "It was run without spin.", "outcome": "It gives no free carriers.", "gap_change_eV": -0.021, "conduction_edge": {"shift_eV": -0.012, "weight_kept_percent": 100, "on_the_dopant_percent": 0.7}, "valence_edge": {"shift_eV": 0.008, "weight_kept_percent": 100, "on_the_dopant_percent": 1.4}, "conduction_band_at_the_level_that_one_electron_for_each_dopant_would_reach": {"slope_over_the_undoped_band's": 1.0, "at_each_pair_of_k_points": [1.0, 1.0, 1.0, 1.0], "with_only_the_seven_nearest_put_down_to_the_array": 1.0, "with_the_array's_own_slowing": 1.0, "weight_kept_percent": 100, "on_the_dopant_percent": 0.8, "mostly_in_its_shell": "s", "on_the_replaced_atom_when_undoped_percent": 0.7}, "scattering_potential_for_electrons_eV_ang3": 18.0}, "TASK, a meta-GGA made for band gaps": {"k_mesh": "3×3×3, through Γ", "spin": "It was run without spin.", "outcome": "It gives no free carriers.", "gap_change_eV": -0.024, "conduction_edge": {"shift_eV": -0.015, "weight_kept_percent": 100, "on_the_dopant_percent": 0.9}, "valence_edge": {"shift_eV": 0.009, "weight_kept_percent": 100, "on_the_dopant_percent": 1.5}, "conduction_band_at_the_level_that_one_electron_for_each_dopant_would_reach": {"slope_over_the_undoped_band's": 1.0, "at_each_pair_of_k_points": [1.0, 1.0, 1.0, 1.0], "with_only_the_seven_nearest_put_down_to_the_array": 1.0, "with_the_array's_own_slowing": 1.0, "weight_kept_percent": 100, "on_the_dopant_percent": 1.0, "mostly_in_its_shell": "s", "on_the_replaced_atom_when_undoped_percent": 0.8}, "scattering_potential_for_electrons_eV_ang3": 26.0}, "LAK, a meta-GGA made for gaps and bonding": {"k_mesh": "3×3×3, through Γ", "spin": "It was run without spin.", "outcome": "It gives no free carriers.", "gap_change_eV": -0.025, "conduction_edge": {"shift_eV": -0.015, "weight_kept_percent": 100, "on_the_dopant_percent": 0.8}, "valence_edge": {"shift_eV": 0.01, "weight_kept_percent": 100, "on_the_dopant_percent": 1.5}, "conduction_band_at_the_level_that_one_electron_for_each_dopant_would_reach": {"slope_over_the_undoped_band's": 1.0, "at_each_pair_of_k_points": [1.0, 1.0, 1.0, 1.01], "with_only_the_seven_nearest_put_down_to_the_array": 1.0, "with_the_array's_own_slowing": 1.0, "weight_kept_percent": 100, "on_the_dopant_percent": 0.9, "mostly_in_its_shell": "s", "on_the_replaced_atom_when_undoped_percent": 0.8}, "scattering_potential_for_electrons_eV_ang3": 27.0}, "no_result": {"HSE06": "It wasn't run in this cell."}}, "run_times": ["PBEsol relaxation of a doped cell in VASP, 6 runs (64 atoms): 219 to 502 s each on 8 vCPUs (AMD EPYC).", "r²SCAN relaxation of a doped cell in VASP, 3 runs (64 to 128 atoms): 198 to 2,443 s each on 32 vCPUs (AMD EPYC, Intel Xeon).", "r²SCAN bands of the doped cell in VASP (128 atoms): 4,206 s on 32 vCPUs (AMD EPYC).", "r²SCAN bands of the undoped cell in VASP (128 atoms): 5,148 s on 32 vCPUs (AMD EPYC).", "TASK bands of the doped cell in VASP (128 atoms): 4,255 s on 32 vCPUs (AMD EPYC).", "TASK bands of the undoped cell in VASP (128 atoms): 3,675 s on 32 vCPUs (Intel Xeon).", "LAK bands of the doped cell in VASP (128 atoms): 5,654 s on 32 vCPUs (AMD EPYC).", "LAK bands of the undoped cell in VASP (128 atoms): 3,340 s on 32 vCPUs (Intel Xeon).", "r²SCAN stress of the doped cell in VASP (128 atoms): 6,348 s on 32 vCPUs (AMD EPYC).", "r²SCAN stress of the undoped cell in VASP (128 atoms): 5,596 s on 32 vCPUs (AMD EPYC)."]}